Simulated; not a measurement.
{"material": "amorphous B₀.₈Sn₀.₂O₁.₆ on 4H-SiC", "family": "amorphous insulators on GaN and silicon carbide", "design": {"channel": "4H-SiC", "host": "B", "guest": "Sn", "share": 0.2, "nitrogen": 0}, "what": "one cell of amorphous B₀.₈Sn₀.₂O₁.₆", "formula": "Sn10B40O80", "method": "Quenched from the melt with the learned potential PET-MAD, which also gave the vibrations, and relaxed with its cell in r²SCAN (our DFT code). The gap with vibrations is from one snapshot, so its difference from the gap at rest is noisy. A gap is at Γ. It passes over one filled level for every 20 anions, and up to as many empty ones that are spread over fewer than ten atoms. The optical permittivity is from r²SCAN in VASP.", "check_against_measurements": {"summary": "Barriers for holes were compared with 18 photoemission values from three groups, mostly of simple oxides on GaN. A change of insulator within one group's values was 0.63 eV off, against 1.03 eV for predicting no change, but among the metal oxides alone it was hardly better than predicting no change. Barriers for electrons failed the same check (1.6 eV off, no better than no change), and oxynitrides, the interface's own dipole and the other properties are unchecked.", "properties": {"barrier for holes": {"bar": "missed, with an error in a change of 0.63 eV, where 0.5 was allowed and predicting no change gives 1.03", "least_change_taken_as_resolved": "0.65 eV"}}, "failed": {"barrier for electrons": "an error in a change of 1.63 eV, against a bar of 0.50 and 1.60 for predicting no change"}}, "known_limit": "Against 12 measured cases on GaN and SiC, ten of this method's conduction edges were within about 0.8 eV, as often high as low. MgO's was about 3 eV too low, and that of an oxide of Al and Ti 1.5 eV too high. So a change in the barrier for electrons between insulators was no better than predicting none.", "caveats": ["By our own rule, a cell is partly crystallised if its cations' strongest Bragg peak is over half a perfect crystal's. Glassy ones have 0.15 to 0.4 of it, and some lie between.", "The hybrid's gaps of these glasses can miss those of real films by about 2 eV either way. Silica's is 9.9 eV against a measured 8.9 (Afanas'ev and Stesmans, 2000), and MgO's barriers on GaN are 2.3 eV for holes and 0.1 for electrons, against a measured 1.2 and 2.8 (Supardan and colleagues, 2019)."], "quench_ps": 14.1, "partly_crystallised": false, "density_g_cm3": 2.846, "optical_permittivity_zz": 2.431, "gap_ev": {"r2scan": 3.606, "hse06": 4.822, "dielectric_dependent_pbe0": 7.292, "dielectric_dependent_pbe0_with_vibrations": 6.758}, "cations": {"B": {"anions_around": 3.075, "median_bond_angstrom": 1.368}, "Sn": {"anions_around": 5.0, "median_bond_angstrom": 1.978}}, "largest_force_left_ev_angstrom": 0.032, "structure_from_learned_potential": {"lattice_angstrom": [[11.979, 0.0, 0.0], [0.0, 11.979, 0.0], [0.0, 0.0, 11.979]], "sites_fractional": [["O", 0.4053, 0.2642, 0.9657], ["O", 0.7499, 0.8218, 0.011], ["O", 0.7677, 0.1148, 0.6539], ["B", 0.1133, 0.3596, 0.9653], ["B", 0.9577, 0.2698, 0.4333], ["B", 0.4925, 0.9499, 0.3374], ["O", 0.0654, 0.3011, 0.4365], ["O", 0.124, 0.2549, 0.1946], ["Sn", 0.162, 0.692, 0.4592], ["O", 0.6409, 0.7792, 0.4106], ["O", 0.8735, 0.3324, 0.478], ["B", 0.6871, 0.0374, 0.6375], ["O", 0.3193, 0.7761, 0.6933], ["O", 0.0114, 0.0675, 0.7624], ["Sn", 0.0806, 0.6763, 0.0428], ["O", 0.9027, 0.0825, 0.0826], ["O", 0.7943, 0.6284, 0.8956], ["O", 0.0856, 0.5907, 0.3552], ["B", 0.821, 0.1128, 0.0089], ["O", 0.6469, 0.8115, 0.8323], ["O", 0.1429, 0.7588, 0.1706], ["O", 0.9784, 0.4905, 0.5441], ["B", 0.2468, 0.7977, 0.1924], ["O", 0.3582, 0.0103, 0.872], ["O", 0.5046, 0.842, 0.6957], ["Sn", 0.1662, 0.2089, 0.3448], ["O", 0.3814, 0.4646, 0.4618], ["B", 0.4996, 0.2765, 0.9034], ["O", 0.0183, 0.5296, 0.7302], ["O", 0.6665, 0.9651, 0.7275], ["B", 0.5984, 0.872, 0.7483], ["O", 0.397, 0.9473, 0.4], ["B", 0.8465, 0.0922, 0.3956], ["B", 0.2948, 0.5505, 0.9813], ["Sn", 0.5929, 0.3468, 0.6777], ["Sn", 0.6031, 0.7416, 0.2497], ["O", 0.5716, 0.0315, 0.356], ["B", 0.5034, 0.5045, 0.2353], ["B", 0.3754, 0.5868, 0.4922], ["O", 0.4823, 0.6354, 0.5188], ["B", 0.0127, 0.1699, 0.7141], ["B", 0.3912, 0.8638, 0.6876], ["B", 0.3053, 0.8808, 0.3836], ["O", 0.1536, 0.0568, 0.4033], ["B", 0.8069, 0.2137, 0.6971], ["O", 0.2653, 0.1333, 0.7504], ["O", 0.0265, 0.8055, 0.434], ["O", 0.0445, 0.9355, 0.6172], ["B", 0.3198, 0.3397, 0.9687], ["O", 0.6904, 0.3907, 0.0211], ["O", 0.7799, 0.4809, 0.5557], ["O", 0.0578, 0.673, 0.5974], ["O", 0.105, 0.2188, 0.6703], ["B", 0.0752, 0.3522, 0.1639], ["O", 0.3418, 0.7619, 0.1391], ["B", 0.1197, 0.4921, 0.311], ["Sn", 0.6499, 0.6815, 0.9648], ["B", 0.8046, 0.8256, 0.1153], ["Sn", 0.3808, 0.303, 0.5014], ["B", 0.9455, 0.9907, 0.1348], ["B", 0.4282, 0.6155, 0.8533], ["B", 0.0609, 0.9706, 0.7243], ["O", 0.0515, 0.4413, 0.2333], ["O", 0.5323, 0.7412, 0.0842], ["O", 0.1944, 0.5573, 0.0322], ["B", 0.218, 0.2101, 0.6805], ["O", 0.2132, 0.3038, 0.973], ["O", 0.0361, 0.0025, 0.2013], ["O", 0.3491, 0.4507, 0.968], ["O", 0.9147, 0.6711, 0.0558], ["O", 0.7883, 0.0512, 0.9181], ["B", 0.6463, 0.0583, 0.4351], ["O", 0.4903, 0.3261, 0.8011], ["O", 0.2907, 0.6173, 0.5775], ["O", 0.1379, 0.9219, 0.794], ["O", 0.9004, 0.8866, 0.1212], ["B", 0.888, 0.6185, 0.9564], ["B", 0.5705, 0.5911, 0.5704], ["O", 0.5083, 0.8766, 0.2522], ["O", 0.74, 0.3013, 0.7247], ["O", 0.7869, 0.8238, 0.5413], ["O", 0.352, 0.9699, 0.6798], ["O", 0.4277, 0.8865, 0.0047], ["B", 0.9875, 0.5748, 0.6276], ["O", 0.8998, 0.8449, 0.7584], ["O", 0.3966, 0.4734, 0.2565], ["B", 0.6859, 0.2789, 0.9971], ["O", 0.3265, 0.224, 0.3733], ["B", 0.643, 0.4677, 0.0915], ["O", 0.9301, 0.1711, 0.3817], ["O", 0.5985, 0.2324, 0.9411], ["B", 0.3199, 0.0369, 0.7672], ["O", 0.9175, 0.2327, 0.7098], ["O", 0.6797, 0.6515, 0.5642], ["O", 0.2212, 0.4443, 0.3334], ["Sn", 0.7931, 0.8987, 0.8627], ["O", 0.0852, 0.4018, 0.862], ["B", 0.7792, 0.588, 0.5895], ["O", 0.3508, 0.6406, 0.936], ["O", 0.7377, 0.1222, 0.4091], ["B", 0.0242, 0.4941, 0.8344], ["O", 0.5604, 0.4351, 0.1628], ["O", 0.072, 0.7809, 0.9158], ["B", 0.7056, 0.7639, 0.4959], ["O", 0.3838, 0.595, 0.7481], ["O", 0.8707, 0.638, 0.6316], ["O", 0.7558, 0.7824, 0.206], ["O", 0.7762, 0.216, 0.0264], ["O", 0.6292, 0.0204, 0.5433], ["O", 0.2607, 0.825, 0.4709], ["O", 0.6763, 0.5762, 0.0892], ["O", 0.2527, 0.8727, 0.2799], ["O", 0.8795, 0.9843, 0.3938], ["B", 0.1474, 0.8595, 0.8883], ["B", 0.339, 0.9255, 0.9443], ["O", 0.5515, 0.5931, 0.2887], ["B", 0.8836, 0.4338, 0.5268], ["B", 0.431, 0.7992, 0.0788], ["O", 0.9815, 0.5572, 0.9222], ["B", 0.3251, 0.4993, 0.3448], ["O", 0.5717, 0.5012, 0.6354], ["O", 0.0436, 0.3665, 0.0539], ["O", 0.2384, 0.8737, 0.9574], ["Sn", 0.0387, 0.9518, 0.3576], ["O", 0.3204, 0.6177, 0.3863], ["O", 0.2809, 0.2868, 0.6264], ["Sn", 0.9432, 0.8056, 0.5976], ["O", 0.5387, 0.6102, 0.867], ["B", 0.3321, 0.6637, 0.6765], ["O", 0.5317, 0.2674, 0.5502]]}, "structure_after_r2scan": {"lattice_angstrom": [[11.716, -0.075, -0.01], [-0.075, 11.854, -0.0], [-0.01, -0.0, 12.183]], "sites_fractional": [["O", 0.4084, 0.2688, 0.982], ["O", 0.7445, 0.8228, 0.0021], ["O", 0.7592, 0.1256, 0.6499], ["B", 0.1082, 0.3574, 0.9706], ["B", 0.9623, 0.27, 0.434], ["B", 0.4959, 0.9441, 0.3323], ["O", 0.0729, 0.3017, 0.4411], ["O", 0.1213, 0.2544, 0.195], ["Sn", 0.1663, 0.6904, 0.4585], ["O", 0.6602, 0.7657, 0.4006], ["O", 0.8757, 0.3284, 0.4818], ["B", 0.6832, 0.0417, 0.6322], ["O", 0.3075, 0.7752, 0.689], ["O", 0.0034, 0.0692, 0.7622], ["Sn", 0.071, 0.677, 0.0409], ["O", 0.9149, 0.0843, 0.0695], ["O", 0.7802, 0.6223, 0.8901], ["O", 0.0848, 0.5908, 0.3551], ["B", 0.8301, 0.117, 0.9996], ["O", 0.6377, 0.8154, 0.8276], ["O", 0.1278, 0.7601, 0.1698], ["O", 0.9841, 0.488, 0.5489], ["B", 0.2347, 0.798, 0.1934], ["O", 0.3644, 0.0071, 0.8726], ["O", 0.4965, 0.8439, 0.6884], ["Sn", 0.1665, 0.2088, 0.3423], ["O", 0.382, 0.4604, 0.4627], ["B", 0.5006, 0.2815, 0.9155], ["O", 0.0324, 0.5273, 0.7308], ["O", 0.6627, 0.9687, 0.7216], ["B", 0.5913, 0.8748, 0.7425], ["O", 0.3944, 0.9576, 0.3855], ["B", 0.8546, 0.0906, 0.3822], ["B", 0.2864, 0.5529, 0.9875], ["Sn", 0.5845, 0.3525, 0.6914], ["Sn", 0.6124, 0.7324, 0.2437], ["O", 0.5839, 0.02, 0.3483], ["B", 0.5117, 0.495, 0.2403], ["B", 0.3782, 0.5836, 0.49], ["O", 0.4864, 0.6334, 0.5181], ["B", 0.0096, 0.1737, 0.717], ["B", 0.3806, 0.8651, 0.6847], ["B", 0.3043, 0.8836, 0.3811], ["O", 0.154, 0.0539, 0.3952], ["B", 0.8012, 0.2208, 0.7011], ["O", 0.2652, 0.1377, 0.7632], ["O", 0.0329, 0.8069, 0.4351], ["O", 0.0526, 0.9362, 0.624], ["B", 0.3198, 0.3429, 0.9827], ["O", 0.6991, 0.3973, 0.0213], ["O", 0.7818, 0.4775, 0.5611], ["O", 0.0651, 0.6734, 0.5981], ["O", 0.1059, 0.2207, 0.6743], ["B", 0.0697, 0.3516, 0.1654], ["O", 0.3317, 0.7655, 0.1418], ["B", 0.1175, 0.4914, 0.3102], ["Sn", 0.6393, 0.6828, 0.9629], ["B", 0.8071, 0.8266, 0.101], ["Sn", 0.3814, 0.2992, 0.5061], ["B", 0.9561, 0.9896, 0.1182], ["B", 0.4128, 0.6166, 0.851], ["B", 0.0593, 0.9728, 0.73], ["O", 0.0455, 0.4409, 0.2344], ["O", 0.5253, 0.7398, 0.0857], ["O", 0.1853, 0.5572, 0.0406], ["B", 0.2206, 0.2126, 0.6896], ["O", 0.2112, 0.3043, 0.9816], ["O", 0.048, 0.9969, 0.1852], ["O", 0.3483, 0.4558, 0.9844], ["O", 0.9026, 0.6647, 0.0478], ["O", 0.7878, 0.0551, 0.9131], ["B", 0.653, 0.052, 0.4311], ["O", 0.4852, 0.335, 0.8168], ["O", 0.2894, 0.6144, 0.5724], ["O", 0.1359, 0.9295, 0.8038], ["O", 0.908, 0.8855, 0.0964], ["B", 0.8767, 0.6118, 0.9487], ["B", 0.5737, 0.5927, 0.5748], ["O", 0.5059, 0.8593, 0.2586], ["O", 0.7343, 0.3064, 0.7362], ["O", 0.7961, 0.8259, 0.5371], ["O", 0.3417, 0.9728, 0.6833], ["O", 0.4265, 0.8964, 0.0185], ["B", 0.9955, 0.5726, 0.6315], ["O", 0.9002, 0.8484, 0.7567], ["O", 0.4029, 0.4624, 0.2616], ["B", 0.6958, 0.2845, 0.9952], ["O", 0.3298, 0.2226, 0.3774], ["B", 0.6482, 0.4688, 0.0939], ["O", 0.9375, 0.1745, 0.3734], ["O", 0.6033, 0.2361, 0.9455], ["B", 0.3187, 0.0385, 0.7731], ["O", 0.9147, 0.2392, 0.7142], ["O", 0.6857, 0.6523, 0.5657], ["O", 0.2203, 0.4414, 0.33], ["Sn", 0.7889, 0.9023, 0.8566], ["O", 0.0822, 0.3965, 0.867], ["B", 0.7833, 0.5859, 0.5946], ["O", 0.3328, 0.6427, 0.9307], ["O", 0.7464, 0.1185, 0.4107], ["B", 0.0243, 0.4899, 0.8332], ["O", 0.5717, 0.4274, 0.1686], ["O", 0.0704, 0.7779, 0.9133], ["B", 0.7169, 0.7597, 0.4909], ["O", 0.3698, 0.5937, 0.7471], ["O", 0.8763, 0.6356, 0.639], ["O", 0.7616, 0.7898, 0.1951], ["O", 0.7906, 0.2233, 0.0177], ["O", 0.6284, 0.0179, 0.5376], ["O", 0.2733, 0.8226, 0.469], ["O", 0.671, 0.5823, 0.0903], ["O", 0.2359, 0.8693, 0.2849], ["O", 0.8852, 0.9826, 0.3645], ["B", 0.1456, 0.8623, 0.8928], ["B", 0.3395, 0.9303, 0.9515], ["O", 0.5591, 0.5861, 0.2925], ["B", 0.8868, 0.4301, 0.5318], ["B", 0.4262, 0.8042, 0.0866], ["O", 0.972, 0.5528, 0.9145], ["B", 0.3281, 0.4942, 0.3451], ["O", 0.5741, 0.5093, 0.6481], ["O", 0.0362, 0.3654, 0.057], ["O", 0.2354, 0.879, 0.9644], ["Sn", 0.0474, 0.9414, 0.3375], ["O", 0.325, 0.6142, 0.3844], ["O", 0.2893, 0.2875, 0.6361], ["Sn", 0.9505, 0.806, 0.5995], ["O", 0.5254, 0.6121, 0.8668], ["B", 0.3231, 0.662, 0.6727], ["O", 0.5334, 0.269, 0.5623]]}, "run_times": ["r²SCAN and HSE06 on the channel's crystal in our DFT code (8 atoms): 8 s on 16 vCPUs (Intel Xeon).", "melt, quench and vibrations of the glass with PET-MAD, 6 runs (130 atoms): 2,606 to 3,241 s each on 4 vCPUs (AMD EPYC).", "r²SCAN relaxation of the glass in our DFT code, 6 runs (130 atoms): 393 to 1,575 s each on 16 vCPUs (Intel Xeon).", "levels of the glass in our DFT code, once with HSE06 and twice with dielectric-dependent PBE0, 6 runs (130 atoms): 357 to 1,425 s each on 16 vCPUs (Intel Xeon).", "melt and quench of the insulator on the channel with PET-MAD, 10 runs (297 atoms): 639 to 1,884 s each on 16 vCPUs (AMD EPYC, Intel Xeon).", "r²SCAN relaxation of the stack in our DFT code, 10 runs (393 atoms): 293 to 904 s each on 16 vCPUs (Intel Xeon)."]}